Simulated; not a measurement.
{"formula": "Ba2Cu(PO4)2", "space_group": "C2/m", "property": "orbital make-up of the electronic states", "method": {"name": "r²SCAN+U (U = 3 eV on Cu), with Löwdin's projections of the states", "program": "our DFT code", "known_error": "In our tests on eleven compounds of Cr to Ni, VASP's U, which acts on other orbitals than our DFT code's, gave the d states 1 to 9 points more of the valence edge, in one made the lowest empty state another band's, and moved the d states' centre up by up to 0.4 eV and the anion's p down by up to 0.6 in the five where those were compared, while another choice of orbitals often changes a share by 10 to 60% of itself."}, "notes": ["Our DFT code projects the states on free atoms' orbitals, made orthogonal by Löwdin's method, and our own script averages over energy, so counts and shares are approximate.", "A shell's centre is the mean energy of the middle 80% of its filled states, over all its element's atoms, and its marks are the means around their 10% and 90% points. Its count includes its share of the bonds, so a formally empty shell has one too.", "What a shell has below the lowest energy that is counted, as in the 2s bands of N, O and F, is left out, so its count can be short.", "Energies are from the valence-band top, and states are counted down to −12 eV, or −17 for Ba 5p. A shell may have gaps between its marks, so its centre is a mean and needn't be a level. Weight in a distant band can pull a mark far out, and the centre too.", "The U lowers the filled states of the shell that it acts on and raises the empty ones, so these figures depend on its size.", "The shares of the highest filled and the lowest empty state are means over any states that are degenerate with them. Those within 0.3 eV can differ, since a flatter band nearby can outweigh that state.", "The rest of the states lies in shells that aren't named, such as most elements' outer s, or in no orbital, as between the atoms. Most metals' empty p shells aren't projected on, so their neighbours' counts and shares take in part of that weight.", "The empty d shell of Ba is projected on for the shares, and not for the counts.", "The d shell of Ba is wide enough to take in part of the neighbours' states, so its weight in the filled states can be too high.", "These states are calculated without spin–orbit coupling, which would split Ba 5p.", "The remaining notes are on the crystal's structure and ground state.", "In our tests on ten oxides and oxychlorides of divalent Cu, the gap in r²SCAN with a U missed measured ones by 0.4 eV on average, and was from 1.0 too narrow to 0.4 too wide.", "r²SCAN+U can choose the wrong magnetic order, or give one to a crystal that really has none."], "caution": "The crystal's structure or ground state is in some doubt; see the notes after the results.", "structure": {"cell": {"a": 12.198, "b": 5.147, "c": 6.893, "beta": 105.63}, "sites": [["Ba", "4i", 0.326, 0, 0.2856], ["Cu", "2a", 0, 0, 0], ["P", "4i", 0.3671, 0, 0.7987], ["O", "4i", 0.2454, 0, 0.6577], ["O", "4i", 0.4539, 0, 0.6771], ["O", "8j", 0.1217, 0.2563, 0.0623]], "relaxed_in": "r²SCAN+U (U = 3 eV on Cu)", "starting_structure": "a calculated one from the Open Quantum Materials Database"}, "values": {"filled_shells": {"Ba 5p": {"electrons_per_atom": 5.9, "centre_eV": -10.17, "lower_mark_eV": -10.3, "upper_mark_eV": -8.8}, "Cu 3d": {"electrons_per_atom": 9.2, "centre_eV": -3.34, "lower_mark_eV": -5.4, "upper_mark_eV": -1.7}, "P 3p": {"electrons_per_atom": 1.1, "centre_eV": -4.74, "lower_mark_eV": -6.2, "upper_mark_eV": -2.6}, "O 2p": {"electrons_per_atom": 5.1, "centre_eV": -2.57, "lower_mark_eV": -6.1, "upper_mark_eV": -0.6}}, "shares_within_0.3_eV_of_the_valence_band_top_percent": {"O 2p": 85, "Cu 3d": 11, "Ba 5d": 1, "the rest": 3}, "shares_within_0.3_eV_of_the_conduction_band_bottom_percent": {"Cu 3d": 66, "O 2p": 26, "P 3p": 1, "Ba 5d": 1, "the rest": 6}, "shares_of_the_highest_filled_state_percent": {"O 2p": 84, "Cu 3d": 13, "Ba 5d": 1, "the rest": 3}, "shares_of_the_lowest_empty_state_percent": {"Cu 3d": 67, "O 2p": 25, "P 3p": 1, "Ba 5d": 1, "the rest": 6}}, "ground_state": {"method": "r²SCAN+U", "program": "our DFT code", "energy_above_hull_meV_per_atom": 0, "magnetic_order": "antiferromagnetic"}, "notes_on_the_results": {"notes": ["The highest energy at which Ba 5p holds most of the states is −9.94 eV, and the next band begins 1.70 eV above that.", "The remaining notes are on the crystal's structure and ground state.", "The crystal's relaxation began in space group P-1 with 13 atoms in the primitive cell, and ended within 0.03 Å of the higher symmetry of space group C2/m.", "The electrons with a U may settle in several states, and this is the lowest that a search found in this cell."]}, "run_times": {"this_property": ["Our DFT code, r²SCAN+U single point with density of states, 2 runs (26 atoms, 48 k-points, 486-point k-mesh for the density of states, spin-polarised): 4.6 to 5.3 min each on 16 vCPUs (AMD EPYC).", "Of these, the runs added for the analysis of the shells (methods run: r²SCAN+U) used 85 vCPU-minutes.", "Of these, the runs added for the analysis of the band edges (methods run: r²SCAN+U) used 73 vCPU-minutes.", "A calculation may also rest on runs that weren't added for it."]}}